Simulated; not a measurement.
{"formula": "VO2", "space_group": "Pnma", "property": "lattice thermal conductivity", "of": {"temperature_K": 600}, "method": {"name": "the phonons' Boltzmann equation with three-phonon, four-phonon and isotope scattering but none by spins, and wave-like tunnelling between branches, on forces from r²SCAN+U", "program": "The DFT code, phono3py 4.13 and FourPhonon 1.3, with our own scripts for the force constants", "known_error": "In our test of r²SCAN near 300 K on 44 crystals that are bonded in three dimensions, it lay typically 13% above single crystals' measured values and 50% above polycrystals', and one in ten was off by a factor of 2. None of those was a metal or a magnet, or held hydrogen."}, "notes": ["The conductivity is a mean over directions, for the perfect lattice as it is at 0 K, whether or not that survives to this temperature.", "The force constants were fitted to the forces in 118 randomly displaced supercells, with Born charges found by perturbation theory with PBEsol+U, on the crystal as relaxed in that, with a U of 2.4 eV on V.", "The forces are those of the ferromagnetic state that was calculated, at 0 K. Heat that the spins carry is left out, and so is their scattering of phonons. That scattering would lower the lattice's part, above all where the spins are disordered. In our test at 300 K, MnF₂, MnO and MnTe, and NiO and Fe₂O₃ with a U, came out at 0.7 to 1.4 times their measured conductivities, but Cr₂O₃ at 3.4 times.", "The strongest bonds set the cubic forces' share, which says little of a loosely held atom.", "The carriers' medians are weighted by the heat that each mode carries, and that of the free path needn't be the product of the other two. These medians follow whichever modes still carry the heat, so more scattering can raise them.", "Branches are counted from the lowest at each wavevector.", "The phonons' mesh has 675 wavevectors, and a listed mode's share of the heat is that of all its equivalent wavevectors together. The modes nearest Γ also stand for the longer waves that the mesh misses, so their shares, and those of the lowest frequencies, depend on the mesh. The four-phonon rates are sampled at random, so the lifetime and share of a mode that is scattered mostly that way can be far off.", "Tunnelling between branches is in the conductivity, and is left out of the shares of the heat and of the medians.", "The grains' walls are taken to scatter every phonon. The values by axis within one grain have the bulk crystal's tunnelling.", "An element's sites are numbered in the order in which the structure lists them.", "The heat capacity and the diffusivity too are the vibrations' alone.", "Wavevectors q are in the reciprocal axes of the conventional cell.", "The remaining notes are on the crystal's structure and ground state.", "A crystal with this formula and space group has been made, but this one began from another, predicted structure, and needn't have the same arrangement of atoms.", "r²SCAN+U can choose the wrong magnetic order, or give one to a crystal that really has none.", "A U can give moments to a compound with one d electron that really has none, as it does the metal SrVO₃, and VO₂, whose ions really pair."], "caution": "The crystal's structure or ground state is in some doubt; see the notes after the results.", "structure": {"cell": {"a": 5.634, "b": 3.65, "c": 8.867}, "sites": [["V", "4c", -0.0284, 0.25, 0.1321], ["O", "4c", 0.203, 0.25, 0.2884], ["O", "4c", 0.4481, 0.25, 0.5818]], "relaxed_in": "r²SCAN+U (U = 1 eV on V)", "starting_structure": "a calculated one from the Alexandria database"}, "values": {"conductivity_W_per_m_K": 4.5, "conductivity_by_axis_W_per_m_K": {"a": 4.1, "b": 5.0, "c": 4.2}, "isotopically_pure_conductivity_W_per_m_K": 4.5, "conductivity_in_100_nm_grains_W_per_m_K": 3.7, "conductivity_by_axis_within_one_100_nm_grain_W_per_m_K": {"a": 3.5, "b": 4.2, "c": 3.4}, "frequency_below_which_heat_is_carried_in_100_nm_grains_cm-1": {"50%": 101, "90%": 363}, "percent_of_heat_by_the_lowest_three_branches_in_100_nm_grains": 52, "lattice_thermal_diffusivity_mm2_per_s": 1.8, "isochoric_heat_capacity_MJ_per_m3_K": 2.47, "heat_carriers": {"median_free_path_nm": 8.4, "median_speed_km_per_s": 3.2, "median_lifetime_ps": 2.4, "percent_of_heat_capacity_that_carries_half_the_heat": 2.7}, "frequency_below_which_heat_is_carried_cm-1": {"50%": 86, "90%": 339}, "percent_of_heat_by_frequency_cm-1": {"0 to 50": 29, "50 to 100": 29, "100 to 150": 15, "150 to 200": 6, "200 to 250": 4, "250 to 300": 4, "300 to 350": 4, "350 to 400": 3, "400 to 450": 1, "450 to 500": 0, "over 500": 5}, "percent_of_heat_by_branch": {"1": 16, "2": 24, "3": 21, "4": 9, "5": 5, "6": 2, "7 to 36": 24}, "modes_that_carry_the_most_heat": [{"branch": 3, "at": "q = (0, 0, 1/5)", "equivalent_wavevectors": 2, "frequency_cm-1": 31, "speed_km_per_s": 4.2, "lifetime_ps": 56, "percent_of_heat": 3.6}, {"branch": 2, "at": "q = (0, 1/15, 0)", "equivalent_wavevectors": 2, "frequency_cm-1": 25, "speed_km_per_s": 4.2, "lifetime_ps": 68, "percent_of_heat": 3.4}, {"branch": 3, "at": "q = (1/9, 0, 0)", "equivalent_wavevectors": 2, "frequency_cm-1": 24, "speed_km_per_s": 3.7, "lifetime_ps": 58, "percent_of_heat": 2.5}, {"branch": 2, "at": "q = (1/9, 0, 1/5)", "equivalent_wavevectors": 4, "frequency_cm-1": 35, "speed_km_per_s": 3.7, "lifetime_ps": 22, "percent_of_heat": 1.7}, {"branch": 2, "at": "q = (1/9, 1/15, 0)", "equivalent_wavevectors": 4, "frequency_cm-1": 35, "speed_km_per_s": 3.9, "lifetime_ps": 20, "percent_of_heat": 1.6}, {"branch": 3, "at": "q = (1/9, 1/15, 0)", "equivalent_wavevectors": 4, "frequency_cm-1": 44, "speed_km_per_s": 5.8, "lifetime_ps": 7.7, "percent_of_heat": 1.4}, {"branch": 1, "at": "q = (1/9, 0, 0)", "equivalent_wavevectors": 2, "frequency_cm-1": 17, "speed_km_per_s": 2.6, "lifetime_ps": 60, "percent_of_heat": 1.3}, {"branch": 1, "at": "q = (1/9, 0, 1/5)", "equivalent_wavevectors": 4, "frequency_cm-1": 24, "speed_km_per_s": 3.2, "lifetime_ps": 21, "percent_of_heat": 1.3}], "heat_capacity_weighted_anharmonic_linewidth_percent_of_frequency": 3.9, "cubic_forces_at_classical_thermal_displacements_percent_of_harmonic": 21, "four_phonon_percent_of_heat_carrying_phonons_scattering": 21, "tunnelling_percent_of_conductivity": 11}, "ground_state": {"method": "r²SCAN+U", "program": "dft", "energy_above_hull_meV_per_atom": 29, "magnetic_order": "ferromagnetic"}, "notes_on_the_results": {"notes": ["The conductivity would be 28% higher without four-phonon scattering, and 3% lower in the relaxation-time approximation.", "Our own correction for the longest sound waves, which phono3py's mesh samples poorly, gives 8% of the conductivity.", "Tunnelling isn't calculated again for the mean values without four-phonon scattering, with one isotope of each element and in grains, but is held at 0.50 W/(m K).", "By the fitted force constants, the lowest optical mode at Γ is 75 cm⁻¹, moving the atoms mostly along a, with 52% of its kinetic energy on V and 48% on O (41% on O1); and the lowest mode of the waves that double the cell, at q = (1/2, 0, 1/2), is 40 cm⁻¹, with 56% of its kinetic energy on V and 44% on O (25% on O2 and 19% on O1).", "A separate calculation of its harmonic spectrum, by frozen waves, found no imaginary mode at its own wavevectors.", "The remaining notes are on the crystal's structure and ground state.", "The crystal's relaxation moved far from the starting structure.", "The crystal lies 29 meV per atom above another structure of this formula, one from our own calculations in space group P2_1/c.", "Another structure of this formula, a measured one (COD 3000344) in space group P2_1/c, lies 20 meV per atom below the crystal.", "The gap depends on the magnetic order: on the k-points of the final runs in r²SCAN+U, an order with opposed spins at +13.6 meV per V has a gap about 0.5 eV wider than the given order's."]}, "run_times": {"this_property": ["Drawing of randomly displaced supercells: 2 s on 4 vCPUs (AMD EPYC).", "r²SCAN+U single point, 122 runs (spin-polarised): from 14 s (36 atoms, 10 k-points) to 79 s (60 atoms, 24 k-points) on 16 vCPUs (AMD EPYC), summing to 61 min.", "PBEsol+U single point, 6 runs (12 atoms, spin-polarised): from 9 s (36 k-points, light settings) to 32 s (256 k-points) on 4 vCPUs (AMD EPYC), summing to 1.7 min.", "PBEsol+U search for the lowest filling of the orbitals, 2 runs (12 atoms, 18 k-points, spin-polarised, light settings): 6 to 8 s each on 4 vCPUs (AMD EPYC).", "PBEsol+U relaxation (12 atoms, 96 k-points, spin-polarised, 9 steps): 22 s on 16 vCPUs (AMD EPYC).", "PBEsol+U single point with band energies (12 atoms, 210 k-points, bands at 149 k-points, spin-polarised): 15 s on 16 vCPUs (AMD EPYC).", "PBEsol+U single point with band energies, 2 runs (12 atoms, 210 k-points, spin-polarised): 22 s (bands at 8 k-points) and 25 s (bands at 25 k-points) on 4 vCPUs (AMD EPYC).", "PBEsol+U DFPT permittivity and Born charges with their ground state (12 atoms, 126 k-points, 504-point k-mesh for the field's response in a reduced basis, 840-point k-mesh for the sum of the electric susceptibility, spin-polarised): 3.6 min on 16 vCPUs (AMD EPYC).", "phono3py and FourPhonon, phonon Boltzmann transport with three-phonon scattering and randomly sampled four-phonon processes, after a fit of force constants to given forces (12 atoms, 675 three-phonon q-points): 3.3 min on 16 vCPUs (AMD EPYC).", "Together these used 19 vCPU-hours."]}}